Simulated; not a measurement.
{"formula": "Fe4NiGe2", "space_group": "R-3m", "property": "magnetic ground state among collinear orders", "method": {"name": "r²SCAN", "program": "dft", "known_error": "On metals of V to Ni other than oxides and halides in our tests, it told rightly whether a magnet has a net moment or is an antiferromagnet in 82 of 96, made strong magnets' net moments 14% too large on average, and gave moments to 13 of 22 that have no magnetic order. Its competing phases and elements may have used any of our builds. Put on one zero, their energies agreed within 0.13 meV per atom in nine of ten, but about one magnetic run in fifty ended in another state."}, "notes": ["The moments are spins alone, and a site's is that within a sphere whose radius is about 0.4 of its atom's shortest bond.", "A label such as Fe1 counts that element's sites, in the structure's order.", "The polarisation is averaged over about 0.1 eV.", "Moments that are too large can reverse the polarisation's sign, as they do in iron.", "r²SCAN puts the magnetic metals Cr, Fe and Co too low in energy beside many of their compounds, so one that has been made can seem unstable, most of all where that element is among its competing phases.", "In our tests r²SCAN made most magnetic metals' net moments too large, a few by over half. A weak moment can be several times too large, and even a large one may not be real."], "caution": "Some of these results are doubtful; see the notes after them.", "structure": {"cell": {"a": 4.041, "c": 18.087}, "sites": [["Fe", "6c", 0, 0, 0.1389], ["Fe", "6c", 0, 0, 0.4298], ["Ni", "3a", 0, 0, 0], ["Ge", "6c", 0, 0, 0.2758]], "relaxed_in": "r²SCAN", "starting_structure": "a calculated one from the Alexandria database"}, "values": {"magnetic_order": "ferromagnetic", "kind_of_order_is_decided_in_this_method": true, "net_moment_μB_per_formula_unit": 10.29, "magnetisation_T": 1.41, "site_moments_μB": {"Fe1": 2.75, "Fe2": 2.47, "Ni": 0.27, "Ge": -0.05}, "spin_polarisation_at_fermi_level_percent": 4, "list_of_orders": [{"order": "parallel spins", "energy_meV_per_magnetic_atom": 0}, {"order": "spins opposed in none of the Fe1–Fe2 pairs at 2.46 Å, none of the Fe1–Fe1 pairs at 2.54 Å and all of the Fe2–Fe2 pairs at 4.19 Å", "energy_meV_per_magnetic_atom": 23}, {"order": "spins opposed in 1/6 of the Fe1–Fe2 pairs at 2.46 Å, 1/6 of the Fe1–Fe1 pairs at 2.54 Å and 2/3 of the Fe2–Fe2 pairs at 4.19 Å", "energy_meV_per_magnetic_atom": 121}, {"order": "spins opposed in all of the Fe1–Fe2 pairs at 2.46 Å, none of the Fe1–Fe1 pairs at 2.54 Å and all of the Fe2–Fe2 pairs at 4.19 Å", "energy_meV_per_magnetic_atom": 344}]}, "ground_state": {"method": "r²SCAN", "program": "dft", "energy_above_hull_meV_per_atom": 66}, "notes_on_the_results": {"notes": ["By their coarse meshes of k-points, the list's energies can be several meV off.", "This is the lowest state found from 18 collinear starts. The list's distances and energies, per Fe, are from rougher runs with fewer k-points, on the structure relaxed from parallel spins. With the two compared states relaxed and with the full k-points, the best other state lies 21 meV per Fe higher. The list leaves out further states, from +182 up."]}}